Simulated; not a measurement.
{"material": "amorphous SiO₂/largely crystalline HfO₂ with an oxide layer of La, at 3.6×10¹⁴ cations/cm²", "family": "thinner and thicker dipole layers between amorphous silica and largely crystalline hafnia", "design": {"dopant": "La", "codopant": null, "share": 50, "cations": 4}, "added_cations_1e14_per_cm2": {"La": 3.63}, "method": "Learned potentials made this structure. NEP89 quenched the two films, and PET-MAD relaxed them, and then, with every mass set to 25 u, melted the middle of the stack at 5000 K, held it at 3200 K for 4.5 ps, cooled it to 1400 K in 9 ps and then to 100 K, and relaxed it. r²SCAN at 500 eV (PAW, Γ point, dipole correction) then relaxed it for up to 12 steps, towards 0.12 eV/Å. Atoms tagged 0 stayed where the potentials put them, and those tagged 2 moved as one body. The undoped stacks' and crystalline oxides' values were calculated beforehand in the DFT code, with the same PAW files. A threshold shift is the vacuum step of a blank, which is the same stack with a layer of HfO₂, less this stack's. The blank's layer has as many cations as this one. What HSE06 adds to the blank is taken from a blank with eight. No cell was tested for whether bonds still join the silica to the hafnia.", "check_against_measurements": "At this dose the method failed its check. With La, Al and Y, mean shifts from the blank were 0.165 V off, where predicting no shift gives 0.166, though the three came out in the measured order. From the stack with no layer, which wasn't the check's zero, they were 0.05 V off. The measured values were interpolated or scaled from other doses, and the other elements and quantities are unchecked at this one. Measured with La alone, in other stacks: −55 mV for each 10¹⁴/cm² (Suarez-Segovia et al., IEEE Electron Device Letters), and −0.35 V from a cap of unknown dose (Sato et al., VLSI Symposium 2008).", "limits": "There is no silicon channel, gate metal or fixed charge, and the layer was put at the interface by hand. The potentials have no explicit long-range electrostatics. PET-MAD's energies favour large dipoles more than r²SCAN's do, so it probably exaggerates differences between layers. The slab's free faces can set its gap. The melt's height is fixed by an assumed volume for each oxide, which the added thickness mostly repeats.", "note": "This is one small glass. Its step scatters from glass to glass by 0.6 to 1.2 V, depending on the layer, so only the mean of many is a prediction. A state's shares are as the DFT code divides it among the atoms, and another division would give other shares.", "zero_of_the_shifts": "The blank only adds HfO₂ to HfO₂, which should shift nothing, yet its vacuum step lies 0.21 ± 0.05 V from that of the stack with no layer, for an unknown cause. So the zero of these shifts is unsure by about that much, and those from the blank were mostly more negative than the measured ones.", "threshold_shift_of_all_cells_V": {"mean": -0.358, "standard_error": 0.069, "cells": 128, "mean_from_the_stack_with_no_layer": -0.145}, "r2SCAN": {"vacuum_step_hafnia_less_silica_eV": -1.346, "slab_gap_eV": 3.917, "highest_filled_state_shares": {"Si": 0.0, "O": 0.96, "Hf": 0.04, "La": 0.0}, "lowest_empty_state_shares": {"Si": 0.0, "O": 0.43, "Hf": 0.47, "La": 0.1}, "threshold_shift_V": 0.335, "largest_force_left_eV_per_angstrom": 0.11, "dopants": {"La": {"effective_coordination_number": 5.59, "oxygen_bond_angstrom": 2.458, "share_of_its_oxygens_on_Si": 0.45, "share_of_its_oxygens_on_Hf": 0.86}}, "Si_O_Si_bridges": 41, "oxygens_on_one_Si": 14, "O_O_bonds": 0}, "structure_from_the_learned_potentials": {"cell_angstrom": [10.5, 10.5, 28.0], "elements": "Si O Si Si Si O O O O Si O O Si O O O O O Si O O Si O O Si Si O Si O Si O O O O Si O O Si O Si O O O Si Si O Si Si Si O Si O O O Si O O O O O O O O Si O O O O O Si O O Hf O Hf O O O O O O Hf O O O Hf Hf O Hf O O Hf Hf Hf O O Hf O Hf O O Hf Hf Hf O Hf O O O Hf O O Hf Hf Hf O O O O O O Hf O O Hf O O O O O O O O O O Hf O O Hf Hf O O O O La La O O O O La O La O", "tags": "0000100111000100000111001101100111011011100001101100001110011011110010002212121222122121222221112111211221222211221221211221112222211111121111111111111111", "positions_angstrom": [[8.664, 9.329, 6.232], [10.185, 8.838, 6.171], [7.684, 6.596, 6.085], [7.259, 2.282, 8.511], [7.226, 8.192, 11.571], [2.057, 10.131, 6.153], [5.978, 1.662, 7.717], [5.259, 5.197, 10.551], [1.761, 10.432, 13.259], [2.741, 2.376, 9.165], [9.453, 3.037, 5.238], [3.985, 9.291, 7.628], [4.941, 5.082, 6.258], [7.292, 9.85, 11.595], [10.035, 4.465, 7.487], [1.264, 8.725, 8.217], [8.048, 9.364, 7.752], [1.68, 3.224, 8.284], [7.469, 8.053, 8.551], [0.961, 2.64, 13.319], [3.328, 7.77, 9.648], [2.085, 3.055, 12.177], [6.226, 5.941, 5.742], [8.746, 0.332, 5.622], [5.256, 4.372, 9.205], [4.573, 7.552, 12.979], [8.416, 2.32, 7.396], [6.332, 0.327, 10.547], [4.169, 3.147, 9.33], [5.539, 1.998, 6.171], [4.389, 0.881, 5.901], [0.478, 9.649, 15.761], [1.069, 6.87, 10.344], [7.445, 1.095, 9.628], [3.386, 0.126, 6.942], [2.117, 2.252, 10.691], [0.199, 4.61, 9.845], [2.026, 5.938, 6.106], [8.099, 7.485, 12.727], [5.864, 2.914, 15.758], [6.784, 3.696, 9.107], [6.88, 1.986, 5.249], [7.811, 8.13, 5.484], [4.512, 8.522, 8.929], [0.859, 4.606, 8.401], [6.017, 1.456, 11.687], [1.744, 9.022, 12.519], [1.22, 8.806, 6.595], [0.65, 5.502, 11.091], [8.833, 5.124, 18.567], [9.922, 4.499, 5.858], [8.8, 5.603, 5.463], [1.813, 5.718, 7.706], [5.887, 7.891, 8.411], [8.705, 5.983, 13.051], [0.634, 8.109, 13.296], [2.128, 1.209, 15.973], [4.932, 5.23, 7.862], [3.539, 5.602, 5.64], [1.51, 9.263, 10.9], [8.428, 8.7, 15.549], [0.9, 5.006, 5.342], [5.218, 9.836, 9.905], [1.731, 8.186, 9.703], [7.851, 7.894, 10.112], [4.333, 5.994, 13.393], [4.967, 3.49, 5.947], [1.839, 7.519, 5.852], [9.838, 5.697, 11.968], [8.409, 1.913, 5.824], [7.998, 6.759, 7.699], [3.024, 1.074, 8.186], [6.321, 5.296, 21.236], [7.433, 3.546, 20.946], [10.342, 3.567, 18.556], [10.154, 0.043, 20.748], [3.255, 4.159, 17.249], [7.764, 1.797, 22.76], [7.673, 4.768, 13.175], [4.955, 1.793, 22.712], [10.153, 3.539, 20.744], [3.657, 0.043, 22.335], [9.203, 1.158, 13.595], [2.185, 0.042, 20.943], [7.434, 0.048, 20.946], [10.178, 7.077, 18.669], [1.069, 1.793, 21.225], [3.051, 6.793, 16.201], [1.071, 8.793, 21.227], [2.513, 8.794, 22.757], [2.512, 1.796, 22.751], [8.909, 3.543, 22.333], [1.071, 5.292, 21.226], [10.13, 7.926, 15.041], [4.926, 1.967, 16.65], [8.848, 2.311, 18.587], [6.322, 8.797, 21.234], [3.224, 8.321, 12.644], [6.842, 7.054, 18.553], [7.063, 10.476, 17.17], [4.905, 0.046, 20.752], [6.449, 9.051, 15.808], [7.25, 3.541, 18.633], [8.908, 0.045, 22.335], [7.766, 5.294, 22.762], [0.659, 0.987, 14.514], [10.207, 1.794, 22.704], [4.955, 5.295, 22.71], [2.183, 7.043, 20.944], [6.319, 1.796, 21.235], [6.331, 10.152, 14.243], [6.684, 2.382, 14.425], [3.658, 7.042, 22.336], [3.655, 3.543, 22.335], [5.401, 0.104, 18.434], [10.152, 7.042, 20.744], [4.955, 8.793, 22.707], [8.536, 8.042, 18.287], [2.512, 5.293, 22.756], [5.141, 4.237, 15.167], [0.385, 4.127, 16.628], [8.911, 7.044, 22.335], [7.765, 8.8, 22.761], [7.133, 3.508, 16.637], [1.812, 5.419, 17.05], [1.276, 2.199, 18.777], [4.904, 7.044, 20.751], [10.207, 5.291, 22.701], [4.904, 3.543, 20.752], [2.184, 3.545, 20.939], [10.207, 8.788, 22.703], [6.229, 5.235, 19.109], [6.057, 8.771, 19.137], [3.436, 0.512, 18.403], [4.722, 9.373, 16.872], [7.31, 0.875, 13.224], [0.887, 8.641, 18.94], [7.433, 7.047, 20.951], [2.919, 2.17, 17.433], [4.745, 6.154, 15.453], [9.852, 1.672, 16.053], [5.199, 7.916, 14.469], [9.431, 6.031, 14.518], [0.42, 7.031, 16.735], [9.29, 0.097, 17.593], [2.434, 9.28, 17.055], [1.799, 4.674, 11.857], [6.206, 6.943, 16.673], [6.227, 1.87, 19.119], [5.685, 7.78, 11.82], [9.076, 3.506, 14.953], [3.527, 2.94, 12.826], [5.412, 3.971, 12.45], [1.052, 5.406, 18.947]]}, "structure_after_r2SCAN": {"cell_angstrom": [10.5, 10.5, 28.0], "elements": "Si O Si Si Si O O O O Si O O Si O O O O O Si O O Si O O Si Si O Si O Si O O O O Si O O Si O Si O O O Si Si O Si Si Si O Si O O O Si O O O O O O O O Si O O O O O Si O O Hf O Hf O O O O O O Hf O O O Hf Hf O Hf O O Hf Hf Hf O O Hf O Hf O O Hf Hf Hf O Hf O O O Hf O O Hf Hf Hf O O O O O O Hf O O Hf O O O O O O O O O O Hf O O Hf Hf O O O O La La O O O O La O La O", "tags": "0000100111000100000111001101100111011011100001101100001110011011110010002212121222122121222221112111211221222211221221211221112222211111121111111111111111", "positions_angstrom": [[8.664, 9.329, 6.232], [10.185, 8.838, 6.171], [7.684, 6.596, 6.085], [7.259, 2.282, 8.511], [7.316, 8.275, 11.527], [2.057, 10.131, 6.153], [5.978, 1.662, 7.717], [5.246, 5.214, 10.534], [1.886, 10.589, 13.156], [2.749, 2.384, 9.161], [9.453, 3.037, 5.238], [3.985, 9.291, 7.628], [4.941, 5.082, 6.258], [7.326, 9.922, 11.555], [10.035, 4.465, 7.487], [1.264, 8.725, 8.217], [8.048, 9.364, 7.752], [1.68, 3.224, 8.284], [7.469, 8.053, 8.551], [0.948, 2.792, 13.285], [3.335, 7.74, 9.628], [2.104, 3.148, 12.15], [6.226, 5.941, 5.742], [8.746, 0.332, 5.622], [5.258, 4.373, 9.2], [4.715, 7.663, 12.931], [8.416, 2.32, 7.396], [6.32, 0.372, 10.529], [4.178, 3.144, 9.312], [5.539, 1.998, 6.171], [4.389, 0.881, 5.901], [0.636, 9.815, 15.679], [1.014, 6.969, 10.378], [7.464, 1.099, 9.611], [3.386, 0.126, 6.942], [2.12, 2.305, 10.689], [0.21, 4.673, 9.843], [2.026, 5.938, 6.106], [8.239, 7.648, 12.683], [6.067, 3.064, 15.668], [6.784, 3.699, 9.097], [6.88, 1.986, 5.249], [7.811, 8.13, 5.484], [4.512, 8.522, 8.929], [0.859, 4.606, 8.401], [6.032, 1.533, 11.64], [1.91, 9.163, 12.452], [1.22, 8.806, 6.595], [0.654, 5.568, 11.086], [9.116, 5.407, 18.435], [9.922, 4.499, 5.858], [8.8, 5.603, 5.463], [1.813, 5.718, 7.706], [5.887, 7.891, 8.411], [8.751, 6.138, 13.067], [0.827, 8.223, 13.232], [2.317, 1.341, 15.878], [4.932, 5.23, 7.862], [3.539, 5.602, 5.64], [1.641, 9.356, 10.84], [8.609, 8.844, 15.337], [0.9, 5.006, 5.342], [5.217, 9.857, 9.9], [1.755, 8.216, 9.693], [7.93, 7.928, 10.083], [4.431, 6.13, 13.384], [4.967, 3.49, 5.947], [1.839, 7.519, 5.852], [9.847, 5.673, 11.994], [8.409, 1.913, 5.824], [7.998, 6.759, 7.699], [3.024, 1.074, 8.186], [6.616, 5.578, 21.096], [7.728, 3.828, 20.806], [10.591, 3.824, 18.439], [10.449, 0.326, 20.608], [3.502, 4.297, 17.257], [8.059, 2.079, 22.62], [7.643, 5.006, 13.243], [5.25, 2.076, 22.572], [10.448, 3.821, 20.604], [3.952, 0.326, 22.195], [9.313, 1.2, 13.58], [2.48, 0.325, 20.803], [7.73, 0.33, 20.806], [10.49, 7.318, 18.528], [1.365, 2.075, 21.085], [3.396, 6.961, 16.176], [1.366, 9.076, 21.088], [2.808, 9.077, 22.618], [2.807, 2.078, 22.611], [9.204, 3.826, 22.193], [1.366, 5.574, 21.086], [10.326, 8.064, 14.96], [5.149, 2.088, 16.566], [9.091, 2.587, 18.5], [6.617, 9.08, 21.094], [3.401, 8.503, 12.622], [7.171, 7.317, 18.433], [7.33, 10.692, 17.032], [5.2, 0.328, 20.612], [6.686, 9.254, 15.697], [7.487, 3.797, 18.504], [9.204, 0.328, 22.195], [8.061, 5.577, 22.622], [0.794, 1.08, 14.472], [10.502, 2.077, 22.564], [5.251, 5.577, 22.57], [2.478, 7.326, 20.804], [6.614, 2.079, 21.095], [6.379, 10.371, 14.168], [6.85, 2.536, 14.316], [3.953, 7.325, 22.196], [3.95, 3.826, 22.195], [5.65, 0.356, 18.28], [10.447, 7.325, 20.604], [5.25, 9.075, 22.568], [8.868, 8.306, 18.132], [2.807, 5.576, 22.616], [5.262, 4.354, 15.116], [0.676, 4.323, 16.515], [9.206, 7.326, 22.196], [8.06, 9.082, 22.621], [7.335, 3.687, 16.519], [2.121, 5.588, 16.958], [1.488, 2.399, 18.702], [5.199, 7.326, 20.611], [10.502, 5.574, 22.561], [5.199, 3.826, 20.612], [2.479, 3.828, 20.799], [10.502, 9.071, 22.564], [6.522, 5.514, 18.985], [6.399, 9.045, 19.001], [3.656, 0.682, 18.288], [4.974, 9.554, 16.787], [7.426, 1.0, 13.129], [1.154, 8.92, 18.799], [7.728, 7.329, 20.811], [3.103, 2.317, 17.338], [5.051, 6.314, 15.388], [10.072, 1.882, 15.998], [5.46, 8.045, 14.355], [9.555, 6.188, 14.492], [0.74, 7.227, 16.61], [9.545, 0.338, 17.61], [2.692, 9.436, 16.901], [1.847, 4.769, 11.813], [6.5, 7.17, 16.576], [6.487, 2.129, 18.978], [5.794, 7.796, 11.731], [9.297, 3.632, 14.784], [3.529, 3.01, 12.829], [5.427, 4.043, 12.454], [1.339, 5.64, 18.836]]}, "run_times": ["melt and quench of 2 cells with the learned potential PET-MAD, 64 runs (154 atoms): 1,943 to 4,357 s each on 4 vCPUs (AMD EPYC, Intel Xeon).", "r²SCAN relaxation, 128 runs (154 atoms): 103 to 865 s each on 16 vCPUs (AMD EPYC, Intel Xeon).", "HSE06 single point, 4 runs (154 atoms): 361 to 417 s each on 16 vCPUs (AMD EPYC)."]}